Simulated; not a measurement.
{"formula": "BiS2", "space_group": "C2/m", "property": "relaxed structure and formation energy", "method": {"name": "r²SCAN+rVV10", "program": "dft", "known_error": "On layered crystals in our tests, it missed measured formation enthalpies by 0.08 eV per atom and volumes by 1.9% on average. Its competing phases and elements may have used one too. Put on one zero, their energies agreed within 0.13 meV per atom in nine of ten, but about one magnetic run in fifty ended in another state."}, "notes": ["A learned potential took the relaxation's first steps, and DFT finished it. No distortion of lower symmetry was looked for, except any that an order of spins or orbitals brings, so the crystal may be unstable against one.", "The values with spin–orbit coupling rest on a further run, with no atom moved. All the others leave it out. In our tests on four compounds of Pb, formation energies lay 0.12 eV per atom below measured enthalpies on average without the coupling, and 0.03 below with it.", "The hull is built from a list of measured and predicted phases of these elements, in the same method. Most of those were relaxed by a learned potential and then loosely by DFT, which in a few left the potential's cell as it was.", "Without spin–orbit coupling, which lowers free atoms of Tl, Pb, Bi and Po, the cohesive energy is too high.", "A label such as Bi1 counts that element's sites, in the structure's order.", "The formation energy is relative to rhombohedral Bi and orthorhombic S₈.", "Without spin–orbit coupling, the gap in r²SCAN+rVV10 of a compound of Pb, Bi or Po can be far wider than the real one, as it is in PbTe and Bi₂Te₃.", "With spin–orbit coupling a gap in r²SCAN+rVV10 is usually too narrow, so it needn't be nearer the real one than the gap without."], "structure": {"cell": {"a": 15.835, "b": 4.021, "c": 11.403, "beta": 127.46}, "sites": [["Bi", "4i", 0.1053, 0, 0.3844], ["Bi", "4i", 0.203, 0, 0.1047], ["S", "4i", 0.1565, 0, 0.8409], ["S", "4i", 0.2866, 0, 0.6509], ["S", "4i", 0.4229, 0, 0.4653], ["S", "4i", 0.4642, 0, 0.052]], "relaxed_in": "r²SCAN+rVV10", "before_relaxation": {"source": "a calculated one from the Materials Project", "space_group": "C2/m", "cell": {"a": 15.871, "b": 4.044, "c": 11.655, "beta": 127.11}, "sites": [["Bi", "4i", 0.1086, 0, 0.3938], ["Bi", "4i", 0.2002, 0, 0.0989], ["S", "4i", 0.158, 0, 0.8445], ["S", "4i", 0.2888, 0, 0.6501], ["S", "4i", 0.4223, 0, 0.4616], ["S", "4i", 0.4644, 0, 0.0507]]}}, "values": {"formation_energy_eV_per_atom": -0.367, "energy_above_hull_meV_per_atom": 11, "cohesive_energy_eV_per_atom": 3.27, "band_gap_eV": 1.3, "gap_is_direct": false, "least_direct_gap_eV": 1.54, "density_g_per_cm3": 6.29, "volume_Å3_per_atom": 24.01, "magnetic_order": "none", "formation_energy_with_spin_orbit_eV_per_atom": -0.268, "band_gap_with_spin_orbit_eV": 0.9, "least_direct_gap_with_spin_orbit_eV": 0.94, "dimensions_of_bonding": 2, "is_polar": false, "nearest_neighbours_Å": {"S–S": 2.06, "Bi–S": 2.62}, "neighbours": {"Bi1": "6 S (5 at 2.62 to 2.85 and 1 at 3.29 Å) [2 more S at 3.62 Å]", "Bi2": "8 S (5 at 2.63 to 2.91 and 3 at 3.36 to 3.41 Å) [2 more S at 3.99 Å]", "S1": "4 Bi (1 at 2.63, 2 at 2.78 and 1 at 3.29 Å)", "S2": "5 Bi (1 at 2.62, 2 at 2.82 and 2 at 3.36 Å)", "S3": "1 S at 2.06 Å and 3 Bi (2 at 2.85 and 1 at 3.41 Å)", "S4": "1 S at 2.08 Å and 2 Bi at 2.91 Å"}, "lowest_mixture_of_other_formulas": [{"formula": "Bi2S3", "space_group": "Pnma", "share_of_atoms": 0.833, "formation_energy_eV_per_atom": -0.454, "structure_is_from": "the Materials Project"}, {"formula": "S", "share_of_atoms": 0.167}], "energy_above_that_mixture_meV_per_atom": 11}, "measured": ["Measured: optical gap 1.1 eV (at an unstated temperature, by UV-Vis-NIR spectroscopy)."], "notes_on_the_results": {"notes": ["Through its 6 S, Bi1 shares edges with 7 Bi, and corners with 5 Bi (Bi–S–Bi 104 to 145°). Through its 8 S, Bi2 shares faces with 2 Bi, edges with 5 Bi, and corners with 5 Bi.", "The strongest bonds, judged by their lengths, form layers, and the shortest contact between those is S–S at 3.28 Å.", "Another structure of this formula, one built by analogy with a form of AsS₂, in space group P2_1, lies 11 meV per atom above the crystal.", "No moments survive from a start with parallel spins.", "The band gap is indirect, from a point near k = (1.01, 0.28, −0.47) to a point near k = (0.62, 0, −0.69). The least direct gap lies at a point near k = (0.33, 0, −0.12). Here k is in the reciprocal axes of the conventional cell."]}, "run_times": {"relaxation_and_ground_state": ["r²SCAN+rVV10 single point, 2 runs (12 atoms): 10 s (24 k-points) and 20 s (36 k-points, spin-polarised) on 4 vCPUs (Intel Xeon).", "r²SCAN+rVV10 relaxation, 2 runs (12 atoms): 12 s (135 k-points, 2 steps) and 32 s (36 k-points, 10 steps) on 4 vCPUs (Intel Xeon).", "r²SCAN+rVV10 single point with band energies, 4 runs (12 atoms, 40 k-points): from 8 s (bands at 11 k-points) to 54 s (bands at 87 k-points) on 4 vCPUs, summing to 99 s.", "r²SCAN+rVV10+SOC single point with band energies (12 atoms, 24 k-points, bands at 14 k-points): 15 s on 4 vCPUs (AMD EPYC 9R45).", "r²SCAN+rVV10+SOC single point with band energies (12 atoms, 24 k-points, with a search for the band edges over many further k-points): 3 s on one H100 GPU.", "Together these used 13 vCPU-minutes and 3 s of an H100."]}}